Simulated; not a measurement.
{"film": "amorphous AlN", "guest": "Pb", "method": "Plane-wave PAW DFT in our DFT code, at Γ, in fixed periodic cells with one added atom of the guest. Many starts were proposed by a learned potential, and r²SCAN found every structure here, with a cutoff of 330 eV, coarse grids and a held total spin. Energies are single points at those structures, with a free spin and the program's search for lower electronic states, in r²SCAN, r²SCAN+rVV10 and PBEsol at 570 eV, and in HSE06 and DD-PBE0 at 510 eV. (The cutoffs are smooth, and the program's warnings quote their upper ends, 10% higher.) Another method may prefer another site, spin or path than r²SCAN's. DD-PBE0 is PBE0 with 1/ε∞ of exact exchange, here 0.23. A full shell with a wide gap was tested for a magnetic state only in r²SCAN. There is no spin–orbit coupling, and no thermal or zero-point term. A cell's highest filled and lowest empty Kohn–Sham levels are given where they lie at the guest, shifted for its images, which can put them outside the gap.", "cells": "The film is modelled by 6 periodic cells, with no surface, which were chosen from 12 for a low energy and a wide gap. First the learned potential PET-MAD-S 1.6 quenched them from the melt at a median rate of about 100 K/ps, with springs to keep hot anions from pairing. r²SCAN, in an earlier build of our DFT code, then aged each by keeping whichever of over 100 local disturbances lowered it, and r²SCAN+rVV10 relaxed it to zero stress. This record uses 3 of them.", "check_against_measurements": "We found no measured energy of solution or charge level to check these against. Ten ions' bonds in silica, two silicate glasses and As₂Se₃ were a mean of 3.7% from those in X-ray absorption, and mostly too long, which missed our mark of 3%. The measured ions have compensating charges nearby, which these lack, and six are in a glass of another composition.", "known_errors": "Cells scatter by a median 0.14 eV, and in 10 trials another seed's first search moved the stablest energy by a mean of 0.15 eV (each about 6% of a typical one), and at worst by 0.65 eV. In cells four times as large, 9 energies at charge +1 moved by a mean of 0.02 eV (about 1%), 16 at +2 by 0.10 eV (2%), and 10 at higher charges by 0.25 eV (5%), and at worst by 0.53 eV. About a tenth of charged sites have a potential that is centred away from the guest, and can be further off. VASP's r²SCAN, at the same structures, differed from 21 energies of solution by a mean of 0.04 eV (1.5%). A search twice as hard found a site over 0.1 eV lower for 16 of 81 charges, and ended that much higher for 3. Real films have rarer and deeper sites, and other defects, than a few small cells do, and their density may differ.", "film_alone": {"atoms_in_a_cell": {"Al": 54, "N": 54}, "density_g_per_cm3": 3.11, "r²SCAN_permittivity_at_Γ_as_a_median_of_three_cells": {"static": 9.71, "optical": 4.26}, "gap_at_Γ_eV": {"r²SCAN": 2.81, "r²SCAN+rVV10": 2.77, "PBEsol": 2.27, "HSE06": 3.54, "DD-PBE0": 4.12}}, "definitions": "An energy of solution is that of moving one atom from its own crystal (fcc Pb, relaxed in each semilocal method on a dense mesh), or from the vacuum, to the lowest site found in a cell. Any electrons go to or from the middle of that method's gap. A real contact sets another Fermi level, and each eV higher adds the charge × 1 eV, so a negative energy needn't mean that the metal dissolves. A charge is the whole cell's, and needn't be the guest's oxidation state. Its images are corrected by Kumagai and Oba's scheme. Charges from 0 to +4 were tried. A learned potential relaxed over 100 starts in a cell, in its voids and its bonds, and at each charge r²SCAN relaxed the lowest few and some others. In cell 3 r²SCAN also started from low sites found there for Rb. The guest replaces no atom, so a slow reaction with the film could end lower. A charge has values only if r²SCAN leaves no loose electron, hole or spin in the film in at least half of the cells, though the film's own bonds may take up or give a pair of electrons. A level under 0 or over the gap lies in a band. Two of the film's atoms count as bonded up to 0.33 Å over their covalent radii's sum, unless both are Si, Ge, B or P and they share two or more N, O or C neighbours. A bond is listed as broken or made only if their distance also changes by over 0.5 Å, and a metal's contacts with metals, Si or Ge aren't listed.", "stablest_charge_at_mid-gap": {"r²SCAN": "+1", "r²SCAN+rVV10": "+1", "PBEsol": "+1", "HSE06": "+1", "DD-PBE0": "+1"}, "its_mean_energy_of_solution_eV": {"from_its_crystal": {"r²SCAN": 3.24, "r²SCAN+rVV10": 2.99, "PBEsol": 2.74}, "from_the_free_atom": {"r²SCAN": 0.42, "r²SCAN+rVV10": -0.11, "PBEsol": -0.61, "HSE06": 0.29, "DD-PBE0": 0.3}}, "references'_moments_μB": {"the_free_atom": 2.0}, "mean_charge_levels_over_the_valence_edge_eV": {"r²SCAN": {"+2/+1": 1.14, "+1/0": 1.44}, "r²SCAN+rVV10": {"+2/+1": 1.12, "+1/0": 1.45}, "PBEsol": {"+2/+1": 1.01, "+1/0": 1.21}, "HSE06": {"+2/+1": 1.77, "+1/0": 1.93}, "DD-PBE0": {"+2/+1": 2.05, "+1/0": 2.22}}, "methods_agree_on": {"the_stablest_charge": true, "the_sign_from_its_crystal": true, "the_sign_from_the_free_atom": false}, "by_charge": {"0": {"mean_from_its_crystal_eV": {"r²SCAN": 3.27, "r²SCAN+rVV10": 3.05, "PBEsol": 2.82}, "mean_from_the_free_atom_eV": {"r²SCAN": 0.46, "r²SCAN+rVV10": -0.05, "PBEsol": -0.53, "HSE06": 0.44, "DD-PBE0": 0.46}, "r²SCAN_lowest_sites": {"cell 1": {"from_its_crystal_eV": 3.22, "film's_bonds_changed": {"broken": {"Al–N": 4}, "made": {"Al–N": 5}}, "neighbours_Å": "N 2.21, N 2.36, Al 2.56, Al 2.75, Al 3.21", "guest's_Bader_charge_e": -0.25, "cell's_moment_μB": 0, "highest_filled_level": {"over_the_film's_valence_edge_eV": 1.63, "share_on_the_guest": 0.34}, "atoms_within_3.6_Å_of_the_guest_xyz": "N 1.83 -0.95 0.82; N -1.70 -0.30 1.60; Al -0.01 2.49 -0.58; Al 0.50 -0.96 -2.52; Al -2.52 -1.41 0.37; Al 1.58 -0.48 2.53; N -2.89 -0.56 -1.28; Al -2.22 0.96 -2.10; N -1.79 2.45 -1.07; Al 2.17 -2.44 -0.26; N -1.42 -2.95 0.30; N -0.84 0.26 -3.24; N 1.13 -2.62 -1.83; Al 3.44 -0.18 0.40; N 0.31 -1.82 2.95; N 1.01 2.63 -2.13; Al 0.01 -3.16 1.63; Al 2.27 2.51 1.13; Al 2.52 1.58 -2.00"}, "cell 2": {"from_its_crystal_eV": 3.02, "film's_bonds_changed": {"broken": {"Al–N": 8}, "made": {"Al–N": 7}}, "neighbours_Å": "N 2.29, N 2.52, Al 2.58, Al 2.84", "guest's_Bader_charge_e": -0.06, "cell's_moment_μB": 0, "highest_filled_level": {"over_the_film's_valence_edge_eV": 1.48, "share_on_the_guest": 0.24}, "atoms_within_3.6_Å_of_the_guest_xyz": "N 1.08 -1.63 1.19; N 1.44 -0.77 -1.92; Al -1.33 -2.12 -0.66; N -0.77 1.25 -2.37; Al 1.62 1.62 1.68; N 2.81 0.50 0.45; Al -0.09 -0.50 -2.86; Al 2.62 0.58 -1.42; Al 0.75 -0.98 2.88; N -2.62 -1.64 0.59; Al 0.22 2.74 -1.69; N -2.70 1.50 1.09; Al 2.88 -1.27 0.93; N -1.09 -0.42 3.11; N -0.21 2.53 2.21; Al -3.41 0.00 0.08; N -1.46 -1.79 -2.53; Al -1.59 1.35 2.73; N 2.04 2.43 -1.61"}, "cell 3": {"from_its_crystal_eV": 3.57, "film's_bonds_changed": {"broken": {"Al–N": 4}, "made": {"Al–N": 5}}, "neighbours_Å": "N 2.40, N 2.44, N 2.69, Al 2.70, Al 3.00, Al 3.08", "guest's_Bader_charge_e": -0.07, "cell's_moment_μB": 0, "highest_filled_level": {"over_the_film's_valence_edge_eV": 0.72, "share_on_the_guest": 0.27}, "atoms_within_3.6_Å_of_the_guest_xyz": "N 1.46 -1.53 -1.13; N -0.98 2.23 -0.07; N 0.12 1.11 -2.45; Al -1.61 -1.49 -1.58; Al 0.29 -2.85 -0.50; Al 1.22 -0.37 -2.64; Al 0.10 2.62 1.37; Al -2.16 -1.67 1.23; N -0.47 -2.71 1.21; Al 1.64 0.38 2.58; Al 0.19 2.68 -1.51; Al -2.62 1.59 0.68; Al 2.90 -1.25 0.08; N -2.49 0.13 1.95; N 1.84 2.03 1.74; N 0.12 -0.49 3.25; N 2.42 -1.18 1.94; Al 0.76 -2.09 2.54; Al -1.28 0.66 3.24; N -3.08 -1.75 -0.41; Al 2.89 2.09 0.20"}}}, "+1": {"mean_from_its_crystal_eV": {"r²SCAN": 3.24, "r²SCAN+rVV10": 2.99, "PBEsol": 2.74}, "mean_from_the_free_atom_eV": {"r²SCAN": 0.42, "r²SCAN+rVV10": -0.11, "PBEsol": -0.61, "HSE06": 0.29, "DD-PBE0": 0.3}, "r²SCAN_lowest_sites": {"cell 1": {"from_its_crystal_eV": 2.93, "charge_correction_in_that_eV": 0.12, "film's_bonds_changed": {"broken": {"Al–N": 4}, "made": {"Al–N": 5}}, "neighbours_Å": "N 2.20, N 2.30, Al 2.67, Al 2.94, Al 3.20", "guest's_Bader_charge_e": 0.34, "cell's_moment_μB": 1.0, "guest's_Hirshfeld_moment_μB": 0.41, "highest_filled_level": {"over_the_film's_valence_edge_eV": 0.88, "share_on_the_guest": 0.36}, "lowest_empty_level": {"over_the_film's_valence_edge_eV": 1.98, "share_on_the_guest": 0.37}, "atoms_within_3.6_Å_of_the_guest_xyz": "N 1.84 -0.93 0.77; N -1.65 -0.29 1.58; Al 0.02 2.57 -0.70; Al -2.51 -1.42 0.37; Al 0.59 -0.98 -2.71; Al 1.66 -0.50 2.51; N -2.82 -0.56 -1.30; Al -2.18 0.96 -2.14; N -1.75 2.45 -1.10; N -1.35 -2.92 0.27; Al 2.21 -2.44 -0.28; N -0.78 0.25 -3.24; N 1.14 -2.58 -1.84; N 0.37 -1.82 2.93; Al 3.47 -0.18 0.36; N 0.68 3.41 0.75; Al 0.07 -3.17 1.62; N 1.08 2.62 -2.19"}, "cell 2": {"from_its_crystal_eV": 2.75, "charge_correction_in_that_eV": 0.11, "film's_bonds_changed": {"broken": {"Al–N": 8}, "made": {"Al–N": 7}}, "neighbours_Å": "N 2.26, N 2.46, Al 2.71, Al 2.91", "guest's_Bader_charge_e": 0.49, "cell's_moment_μB": 1.0, "guest's_Hirshfeld_moment_μB": 0.29, "highest_filled_level": {"over_the_film's_valence_edge_eV": 0.9, "share_on_the_guest": 0.24}, "lowest_empty_level": {"over_the_film's_valence_edge_eV": 1.91, "share_on_the_guest": 0.26}, "atoms_within_3.6_Å_of_the_guest_xyz": "N 0.97 -1.67 1.17; N 1.37 -0.79 -1.88; Al -1.31 -2.27 -0.67; N 2.69 0.48 0.46; N -0.82 1.22 -2.37; Al 1.63 1.63 1.78; Al -0.13 -0.51 -2.88; Al 2.58 0.56 -1.44; N -2.56 -1.62 0.54; Al 0.69 -1.02 2.90; Al 2.80 -1.32 0.93; Al 0.16 2.73 -1.72; N -0.22 2.45 2.17; N -2.74 1.47 1.09; N -1.13 -0.45 3.11; N -1.48 -1.80 -2.48; Al -1.63 1.31 2.74; Al -3.45 -0.01 0.08; N 1.97 2.40 -1.60; Al -1.52 3.11 0.95"}, "cell 3": {"from_its_crystal_eV": 4.03, "charge_correction_in_that_eV": 0.22, "film's_bonds_changed": {"broken": {"Al–N": 1}, "made": {"Al–N": 1}}, "neighbours_Å": "N 2.35, N 2.59, N 2.72, Al 2.85, Al 2.96, Al 2.97, Al 3.07, Al 3.15", "guest's_Bader_charge_e": 0.43, "cell's_moment_μB": 1.0, "guest's_Hirshfeld_moment_μB": 0.4, "highest_filled_level": {"over_the_film's_valence_edge_eV": 0.49, "share_on_the_guest": 0.36}, "lowest_empty_level": {"over_the_film's_valence_edge_eV": 1.55, "share_on_the_guest": 0.35}, "atoms_within_3.6_Å_of_the_guest_xyz": "N -2.09 -0.88 -0.60; N -1.05 -0.95 2.17; N 2.55 0.48 -0.83; Al -1.78 -2.04 0.84; Al -0.60 2.75 0.42; Al 0.53 -1.98 2.12; Al 2.29 -1.36 -1.29; Al 1.46 1.58 -2.05; N 2.00 -0.72 2.11; Al -0.66 -0.58 -2.94; N -2.13 2.21 -0.68; Al 1.11 1.30 2.64; N 0.90 2.94 -0.83; N -0.49 2.22 2.27; Al 3.06 0.43 0.93; Al -1.75 0.72 2.65; Al -3.18 0.70 -0.30; N -0.13 1.17 -3.06; N 0.82 -1.68 -2.81; N -0.22 -3.23 1.01; N 2.42 2.07 1.64"}}}, "+2": {"mean_from_its_crystal_eV": {"r²SCAN": 3.5, "r²SCAN+rVV10": 3.25, "PBEsol": 2.86}, "mean_from_the_free_atom_eV": {"r²SCAN": 0.69, "r²SCAN+rVV10": 0.15, "PBEsol": -0.49, "HSE06": 0.3, "DD-PBE0": 0.3}, "r²SCAN_lowest_sites": {"cell 1": {"from_its_crystal_eV": 3.27, "charge_correction_in_that_eV": 0.55, "film's_bonds_changed": {"broken": {"Al–N": 4}, "made": {"Al–N": 6}}, "neighbours_Å": "N 2.20, N 2.24, Al 2.92, Al 3.15, Al 3.17", "guest's_Bader_charge_e": 0.97, "cell's_moment_μB": 0, "lowest_empty_level": {"over_the_film's_valence_edge_eV": 1.44, "share_on_the_guest": 0.42}, "atoms_within_3.6_Å_of_the_guest_xyz": "N 1.84 -1.01 0.68; N -1.59 -0.40 1.53; Al 0.04 2.77 -0.92; Al -2.46 -1.55 0.32; Al 1.73 -0.65 2.44; N -2.72 -0.69 -1.34; N -1.70 2.34 -1.17; Al 0.66 -1.12 -2.86; Al -2.12 0.85 -2.20; N -1.27 -3.02 0.21; N 0.73 3.17 0.69; N -0.71 0.12 -3.27; Al 2.24 -2.54 -0.35; N 1.15 -2.68 -1.89; N 0.43 -1.95 2.87; Al 2.43 2.36 1.03; Al 3.52 -0.31 0.28; Al -2.35 1.00 2.50; N 1.17 2.51 -2.30"}, "cell 2": {"from_its_crystal_eV": 2.92, "charge_correction_in_that_eV": 0.55, "film's_bonds_changed": {"broken": {"Al–N": 8}, "made": {"Al–N": 7}}, "neighbours_Å": "N 2.27, N 2.41, N 2.62, Al 2.90, Al 2.92", "guest's_Bader_charge_e": 0.99, "cell's_moment_μB": 0, "lowest_empty_level": {"over_the_film's_valence_edge_eV": 1.61, "share_on_the_guest": 0.27}, "atoms_within_3.6_Å_of_the_guest_xyz": "N 0.78 -1.83 1.08; N 1.26 -0.91 -1.85; N 2.55 0.35 0.46; N -0.90 1.10 -2.39; Al 1.60 1.54 1.85; Al -1.26 -2.55 -0.66; Al 2.51 0.44 -1.47; Al -0.20 -0.63 -2.89; N -2.47 -1.69 0.47; N -0.27 2.29 2.14; Al 0.58 -1.16 2.87; Al 0.07 2.62 -1.76; Al 2.68 -1.47 0.91; N -2.80 1.34 1.09; N 1.87 2.27 -1.60; N -1.21 -0.58 3.11; N -1.51 -1.91 -2.41; Al -1.71 1.17 2.74; Al -3.49 -0.13 0.06; Al -1.61 2.96 0.93"}, "cell 3": {"from_its_crystal_eV": 4.31, "charge_correction_in_that_eV": 0.71, "film's_bonds_changed": {"broken": {"Al–N": 5}, "made": {"Al–N": 4}}, "neighbours_Å": "N 2.22, N 2.30, Al 2.86, Al 3.11, Al 3.16, Al 3.27", "guest's_Bader_charge_e": 0.98, "cell's_moment_μB": 0, "lowest_empty_level": {"over_the_film's_valence_edge_eV": 1.34, "share_on_the_guest": 0.41}, "atoms_within_3.6_Å_of_the_guest_xyz": "N 0.13 -1.40 -1.72; N -1.10 1.99 -0.35; Al 1.44 0.36 2.45; Al -0.16 2.66 1.11; N 1.55 1.96 1.46; N -0.72 -2.70 0.95; N -0.13 -0.47 2.94; N 2.20 -1.18 1.79; Al -0.14 -3.00 -0.78; Al -2.41 -1.70 0.98; Al -1.66 -1.61 -2.16; Al 0.49 -2.11 2.31; Al 0.78 -0.27 -3.05; N -2.73 0.10 1.65; Al -0.07 2.64 -1.83; Al -2.84 1.55 0.37; Al 3.00 -1.28 0.15; N -0.12 1.30 -3.03; Al 2.66 2.10 -0.05; Al -1.56 0.66 2.95; N 3.39 0.35 -0.49; N -3.00 -1.66 -0.77"}}}}, "charges_with_no_value": {"+3": "In r²SCAN a hole lies in the film, or in a new bond between its anions, in most or all of the cells.", "+4": "In r²SCAN a hole lies in the film, or in a new bond between its anions, in most or all of the cells."}, "doubts": ["Some of these results are doubtful; see the notes after them."], "notes_on_the_results": {"doubts": ["At charge 0 in cell 2, the film ends 0.13 eV lower in r²SCAN once the guest is taken out again, and that gain isn't counted.", "At charge +1 in cell 2, the film ends 0.13 eV lower in r²SCAN once the guest is taken out again, and that gain isn't counted.", "At charge +2 in cell 2, the film ends 0.13 eV lower in r²SCAN once the guest is taken out again, and that gain isn't counted."]}, "run_times": ["the guest's starting places, by geometry alone, 3 runs: 7 to 8 s each on 4 vCPUs (AMD EPYC 9755).", "relaxations with a learned potential, and not DFT, 30 runs (109 atoms): 4 to 19 s each on one shared H100.", "relaxations at each charge, in r²SCAN at the searches' cutoff, in our DFT code, 3 runs (109 atoms): 57 to 80 s each on one H100.", "single points in r²SCAN, then r²SCAN+rVV10, then PBEsol, with the search for lower states, in our DFT code, 12 runs (108 to 109 atoms): 38 to 350 s each on 8 vCPUs (AMD EPYC, AMD EPYC 9755).", "single points in HSE06, then DD-PBE0, with the search for lower states, in our DFT code, 3 runs (108 atoms): 12 to 17 s each on one H200.", "relaxations of the film with the guest taken out, in r²SCAN at the searches' cutoff, in our DFT code, 3 runs (108 atoms): 197 to 311 s each on 4 vCPUs (AMD EPYC 9755).", "single points in r²SCAN, with the search for lower states, in our DFT code, 3 runs (108 atoms): 87 to 126 s each on 8 vCPUs (AMD EPYC 9755).", "single points in HSE06, then DD-PBE0, with the search for lower states, in our DFT code, 9 runs (109 atoms): 13 to 34 s each on one H100.", "relaxations at each charge, in r²SCAN at the searches' cutoff, in our DFT code, 3 runs (109 atoms): 90 to 138 s each on 4 vCPUs (AMD EPYC 9755).", "the free atom in r²SCAN, in our DFT code (1 atoms): 520 s on 8 vCPUs (AMD EPYC).", "the free atom in r²SCAN+rVV10, in our DFT code (1 atoms): 533 s on 8 vCPUs (AMD EPYC).", "the free atom in PBEsol, in our DFT code (1 atoms): 472 s on 8 vCPUs (AMD EPYC).", "the free atom in HSE06, in our DFT code (1 atoms): 110 s on 8 vCPUs (AMD EPYC).", "the free atom in DD-PBE0, in our DFT code (1 atoms): 139 s on 8 vCPUs (AMD EPYC 9755).", "the guest's own crystal, relaxed in r²SCAN, in our DFT code (1 atoms): 16 s on 8 vCPUs (AMD EPYC).", "the guest's own crystal, relaxed in r²SCAN+rVV10, in our DFT code (1 atoms): 16 s on 8 vCPUs (AMD EPYC).", "the guest's own crystal, relaxed in PBEsol, in our DFT code (1 atoms): 12 s on 8 vCPUs (AMD EPYC)."]}